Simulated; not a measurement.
{"formula": "BaSrCu2O4", "space_group": "P4/mmm", "property": "altermagnetism and spin splitting", "method": {"name": "r²SCAN+U (U = 3 eV on Cu)", "program": "dft", "known_error": "Its classing of a given order agreed with a second analysis for all 137 antiferromagnets in our tests, so it is as sure as the calculated order and structure."}, "notes": ["The remaining notes are on the crystal's structure and ground state.", "In our tests on ten oxides and oxychlorides of divalent Cu, the gap in r²SCAN with a U missed measured ones by 0.4 eV on average, and was from 1.0 too narrow to 0.4 too wide.", "r²SCAN+U can choose the wrong magnetic order, or give one to a crystal that really has none."], "values": {"is_altermagnet": false, "largest_spin_moment_within_a_sphere_μB": 0.53}, "structure": {"cell": {"a": 3.953, "c": 7.239}, "sites": [["Ba", "1a", 0, 0, 0], ["Sr", "1b", 0, 0, 0.5], ["Cu", "2h", 0.5, 0.5, 0.2698], ["O", "4i", 0, 0.5, 0.266]], "relaxed_in": "r²SCAN+U (U = 3 eV on Cu)", "starting_structure": "a calculated one from the Materials Project"}, "ground_state": {"method": "r²SCAN+U", "program": "dft", "energy_above_hull_meV_per_atom": 37, "magnetic_order": "antiferromagnetic"}, "notes_on_the_results": {"notes": ["In the calculated order, spins are opposed in all of the Cu–Cu pairs at 3.33 Å and in all at 3.91 Å. The real crystal's pattern can be another.", "It isn't an altermagnet, since a translation takes one spin's atoms to the other's, which makes the two spins' bands the same at every k-point. None of the orders that were searched is one."]}}